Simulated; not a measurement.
{"formula": "KInSe2", "space_group": "C2/c", "property": "the gap in a hybrid whose share of exact exchange follows the crystal's screening", "method": {"name": "a dielectric-dependent hybrid, starting from the crystal as relaxed in r²SCAN+rVV10", "program": "dft", "run_in": "DD-r²SCANH with spin–orbit coupling", "in_general": "DD-r²SCANH is r²SCAN with a share 1/ε∞ of exact exchange at every range. Elements beyond Ni bring spin–orbit coupling, except beside some lanthanides. Zero-point motion, narrowing wide gaps by up to 1 eV, is omitted. Allowing for both, over 39 solids (Riemelmoser et al., 2026, Nat. Commun. 17, 8323) its mean error was 0.1 eV for gaps under 4.5 eV and 0.4 above. HSE06 rivals it only below 2 eV. The DFT code gives the permittivity and the levels, and our own scripts find the band edges among them.", "caveats": ["This hybrid has no fitted number, but its authors chose r²SCAN as its base by agreement with measured band gaps, and this crystal may have been among those compared."]}, "values": {"band_gap_by_DD-r²SCANH_in_eV": 3.16, "excess_of_the_least_direct_gap_over_the_band_gap_by_DD-r²SCANH_in_eV": 0, "electronic_permittivity_by_r²SCAN": 4.68}, "structure": {"cell": {"a": 11.438, "b": 11.441, "c": 15.463, "beta": 98.7}, "sites": [["K", "8f", 0.0174, 0.1684, 0.3853], ["K", "8f", 0.232, 0.416, 0.1218], ["In", "8f", 0.1019, 0.1977, 0.6515], ["In", "8f", 0.146, 0.4461, 0.8425], ["Se", "4e", 0, 0.4131, 0.25], ["Se", "4e", 0, 0.9402, 0.25], ["Se", "8f", 0.0587, 0.3107, 0.9495], ["Se", "8f", 0.1989, 0.0599, 0.5505], ["Se", "8f", 0.238, 0.1737, 0.2596]], "relaxed_in": "r²SCAN+rVV10", "starting_structure": "a measured one from the Crystallography Open Database"}, "notes_on_the_results": {"notes": ["The DFT code calculated the crystal as relaxed in r²SCAN+rVV10, with no atom moved, in the dielectric-dependent hybrid DD-r²SCANH, which here is r²SCAN with 21.4% exact exchange at every range.", "That share is the inverse of the electronic permittivity, which by perturbation theory in r²SCAN is 4.68, the mean of the principal values 4.28, 4.88 and 4.89.", "Band gap in DD-r²SCANH, with spin–orbit coupling: 3.16 eV, direct, at Γ. Without the coupling the band gap is 3.28 eV. The change that the coupling makes was found on a coarser k-mesh."]}, "run_times": {"this_calculation": ["r²SCAN DFPT permittivity and Born charges with their ground state (32 atoms, 18 k-points, further k-points of its own for the field's response): 1.9 min on 16 vCPUs (AMD EPYC).", "r²SCAN-based global hybrid single point with band energies, 2 runs (32 atoms): 4.2 min (9 k-points, bands at 5 k-points) and 5.0 min (4 k-points, bands at 3 k-points) on 32 vCPUs (AMD EPYC).", "r²SCAN+SOC single point with band energies (32 atoms, 9 k-points, with a search for the band edges over many further k-points): 35 s on 16 vCPUs (AMD EPYC).", "r²SCAN-based global hybrid+SOC single point (32 atoms, 4 k-points): 25 min on 32 vCPUs (AMD EPYC).", "Together these used 19 vCPU-hours."]}}